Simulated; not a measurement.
{"formula": "BaSr2CaSb2O", "space_group": "I4mm", "property": "band gap under pressure", "method": {"name": "r²SCAN+rVV10, from cells of slightly less and more volume with the shape and atoms relaxed, at 0 K", "program": "dft", "known_error": "In our tests of r²SCAN on nine mostly stiff crystals without moments, the gap's dE/d ln V was on average 1.0 eV from the measured one and its dE/dP 7 meV per GPa, though a soft crystal's error per GPa can be many times that."}, "notes": ["The slopes leave out spin–orbit coupling, which can change them.", "The remaining notes are on the crystal's structure and ground state.", "The gap in r²SCAN+rVV10 is typically 20 to 30% too narrow, by our tests.", "With spin–orbit coupling a gap in r²SCAN+rVV10 is usually too narrow, so it needn't be nearer the real one than the gap without."], "values": {"gap_slope_with_pressure_meV_per_GPa": -52.7, "gap_slope_with_log_volume_eV": 2.02, "least_direct_gap_slope_with_log_volume_eV": 2.02, "hydrostatic_bulk_modulus_GPa": 38.3}, "structure": {"cell": {"a": 4.958, "c": 17.539}, "sites": [["Ba", "2a", 0, 0, 0], ["Sr", "4b", 0, 0.5, 0.182], ["Ca", "2a", 0, 0, 0.336], ["Sb", "2a", 0, 0, 0.5421], ["Sb", "2a", 0, 0, 0.8123], ["O", "2a", 0, 0, 0.2039]], "relaxed_in": "r²SCAN+rVV10", "starting_structure": "a calculated one from the Open Quantum Materials Database"}, "ground_state": {"method": "r²SCAN+rVV10", "program": "dft", "energy_above_hull_meV_per_atom": 80, "band_gap_eV": 1.2, "band_gap_with_spin_orbit_eV": 1.02, "magnetic_order": "none"}, "notes_on_the_results": {"notes": ["With 2% less and more volume (steps of 0.02 in ln V), and the shape and atoms relaxed, the pressure changes by +0.81 and −0.72 GPa, which is a bulk modulus of 38.3 GPa. Each 1% of volume changes a by 0.24% and c by 0.52%.", "The r²SCAN+rVV10 gap changes by −41 meV when squeezed and by +40 meV when stretched, so dE/d ln V is 2.02 eV and dE/dP is −52.7 meV per GPa.", "The gap stays direct, so the least direct gap has nearly the same slope."]}, "run_times": {"this_property": ["r²SCAN+rVV10 relaxation in a fixed cell, 7 runs (7 atoms, 243 k-points): from 5 s (1 step) to 13 s (5 steps) on 16 vCPUs, summing to 72 s.", "r²SCAN+rVV10 single point with band energies, 3 runs (7 atoms, 75 k-points): from 12 s (bands at 27 k-points) to 13 s (bands at 30 k-points) on 4 vCPUs (Intel Xeon), summing to 38 s.", "Together these used 22 vCPU-minutes."]}}